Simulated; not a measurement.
{"material": "amorphous SiO₂/largely crystalline HfO₂ with an oxide layer of 50% Ag and 50% Y, at 10.9×10¹⁴ cations/cm²", "family": "thinner and thicker dipole layers between amorphous silica and largely crystalline hafnia", "design": {"dopant": "Ag", "codopant": "Y", "share": 50, "cations": 12}, "added_cations_1e14_per_cm2": {"Ag": 5.44, "Y": 5.44}, "method": "Learned potentials made this structure. NEP89 quenched the two films, and PET-MAD relaxed them, and then, with every mass set to 25 u, melted the middle of the stack at 5000 K, held it at 3200 K for 4.5 ps, cooled it to 1400 K in 9 ps and then to 100 K, and relaxed it. r²SCAN at 500 eV (PAW, Γ point, dipole correction) then relaxed it for up to 12 steps, towards 0.12 eV/Å. Atoms tagged 0 stayed where the potentials put them, and those tagged 2 moved as one body. The undoped stacks' and crystalline oxides' values were calculated beforehand in the DFT code, with the same PAW files. A threshold shift is the vacuum step of a blank, which is the same stack with a layer of HfO₂, less this stack's. The blank's layer has as many cations as this one. What HSE06 adds to the blank is taken from a blank with eight. No cell was tested for whether bonds still join the silica to the hafnia.", "check_against_measurements": "At this dose the method failed its check. With La, Al and Y, mean shifts from the blank were 0.37 V off, where predicting no shift gives 0.29, though the three came out in the measured order. From the stack with no layer, which wasn't the check's zero, they were 0.20 V off. The measured values were interpolated or scaled from other doses, and the other elements and quantities are unchecked at this one. No measured shift was compared for Ag. Measured with Y alone, in other stacks: −0.14 V for 0.1 nm of its oxide, and −0.22 V for 0.7 nm (Zheng et al., IEEE Transactions on Electron Devices, 2022).", "limits": "There is no silicon channel, gate metal or fixed charge, and the layer was put at the interface by hand. The potentials have no explicit long-range electrostatics. PET-MAD's energies favour large dipoles more than r²SCAN's do, so it probably exaggerates differences between layers. The slab's free faces can set its gap. The melt's height is fixed by an assumed volume for each oxide, which the added thickness mostly repeats.", "note": "This is one small glass. Its step scatters from glass to glass by 0.6 to 1.2 V, depending on the layer, so only the mean of many is a prediction. A state's shares are as the DFT code divides it among the atoms, and another division would give other shares.", "zero_of_the_shifts": "The blank only adds HfO₂ to HfO₂, which should shift nothing, yet its vacuum step lies 0.41 ± 0.05 V from that of the stack with no layer, for an unknown cause. So the zero of these shifts is unsure by about that much, and those from the blank were mostly more negative than the measured ones.", "threshold_shift_of_all_cells_V": {"mean": -1.019, "standard_error": 0.088, "cells": 117, "mean_from_the_stack_with_no_layer": -0.579}, "r2SCAN": {"vacuum_step_hafnia_less_silica_eV": 0.908, "slab_gap_eV": 2.992, "highest_filled_state_shares": {"Si": 0.0, "O": 0.92, "Hf": 0.07, "Y": 0.0, "Ag": 0.01}, "lowest_empty_state_shares": {"Si": 0.07, "O": 0.48, "Hf": 0.01, "Y": 0.04, "Ag": 0.4}, "threshold_shift_V": -1.648, "largest_force_left_eV_per_angstrom": 0.078, "dopants": {"Ag": {"effective_coordination_number": 4.1, "oxygen_bond_angstrom": 2.401, "share_of_its_oxygens_on_Si": 0.83, "share_of_its_oxygens_on_Hf": 0.25}, "Y": {"effective_coordination_number": 5.22, "oxygen_bond_angstrom": 2.258, "share_of_its_oxygens_on_Si": 0.48, "share_of_its_oxygens_on_Hf": 0.59}}, "Si_O_Si_bridges": 39, "oxygens_on_one_Si": 18, "O_O_bonds": 0}, "structure_from_the_learned_potentials": {"cell_angstrom": [10.5, 10.5, 31.0], "elements": "Si O O Si Si Si Si O O Si Si O Si O O O O O O Si O O Si O O O O Si O Si O Si O O O O O O Si O O O Si O Si O Si Si O Si O Si Si O O Si O O O O O O O Si O Si O O O O O O O O O O Hf O O O O O O Hf Hf O Hf Hf Hf Hf O Hf O O Hf Hf Hf O O O O O O Hf Hf O O O O O O O Hf O O Hf O O O O O Hf O Hf O O O O O O O Hf O Hf O Hf Hf O O O Hf O Hf Hf Y O Ag O Ag O O O Y Ag Y Y O O Ag O Y O O O Ag Y O Ag", "tags": "111001111100101010001101100110101000101010111000011100101001101101110101111211211211111112111211211121221121112122111221211122121221121121112211111111111111111111111111", "positions_angstrom": [[5.509, 4.424, 15.88], [2.774, 6.633, 12.44], [3.556, 9.28, 12.893], [3.596, 3.694, 6.636], [5.059, 10.08, 8.456], [8.85, 2.029, 14.921], [6.15, 6.294, 13.728], [1.894, 7.442, 15.128], [5.669, 4.863, 14.291], [9.149, 10.111, 16.644], [6.963, 6.134, 8.223], [6.933, 4.547, 8.514], [10.38, 9.934, 11.286], [4.485, 0.013, 5.245], [8.741, 1.296, 13.472], [4.47, 0.942, 7.759], [4.397, 5.365, 16.538], [0.477, 1.61, 7.903], [4.698, 9.013, 7.308], [1.615, 8.083, 7.094], [6.569, 6.023, 12.181], [10.341, 5.909, 9.341], [4.222, 6.594, 6.589], [0.831, 0.482, 12.094], [6.244, 3.041, 10.225], [10.227, 4.294, 7.245], [6.672, 10.283, 8.622], [3.904, 7.756, 12.486], [4.791, 5.164, 10.317], [5.058, 1.201, 6.242], [9.076, 3.818, 10.132], [3.952, 9.093, 5.844], [10.179, 10.462, 9.748], [4.401, 7.62, 5.308], [2.312, 8.982, 5.885], [0.42, 6.954, 7.022], [0.203, 10.059, 16.228], [8.428, 6.353, 7.52], [4.686, 3.612, 9.722], [5.656, 6.439, 7.331], [4.096, 2.153, 13.467], [4.059, 3.789, 8.183], [4.08, 1.813, 15.059], [5.094, 2.856, 15.902], [7.643, 3.412, 9.428], [4.502, 2.638, 5.792], [7.608, 0.792, 7.723], [0.862, 3.185, 7.72], [8.03, 2.126, 8.595], [8.24, 8.277, 14.631], [4.911, 7.354, 13.785], [0.136, 4.507, 10.122], [9.959, 5.845, 7.761], [2.048, 3.235, 6.62], [2.574, 1.936, 15.607], [10.395, 0.1, 8.156], [6.812, 6.854, 9.667], [1.39, 3.783, 9.146], [3.802, 5.15, 5.987], [4.313, 9.952, 9.869], [6.468, 0.69, 12.185], [8.996, 0.065, 7.294], [7.893, 3.309, 14.986], [5.754, 6.382, 10.793], [0.916, 9.347, 7.895], [7.818, 0.087, 12.798], [3.802, 2.637, 10.637], [4.842, 7.653, 11.169], [6.688, 1.162, 6.407], [0.562, 4.762, 11.664], [2.917, 7.122, 7.503], [8.347, 8.713, 16.246], [3.47, 7.767, 22.28], [0.733, 7.693, 21.071], [9.613, 8.002, 13.934], [6.685, 0.166, 25.755], [8.737, 3.973, 19.639], [7.564, 2.446, 18.708], [8.615, 5.942, 24.115], [9.252, 9.888, 20.941], [1.356, 1.221, 18.71], [9.879, 3.902, 23.373], [9.874, 5.353, 20.714], [8.264, 0.749, 19.843], [9.446, 7.165, 19.893], [9.887, 3.473, 17.964], [2.636, 7.556, 20.518], [5.894, 6.45, 20.809], [0.196, 2.257, 22.355], [5.213, 5.742, 24.624], [8.987, 7.418, 21.964], [5.526, 2.184, 22.825], [5.196, 8.42, 16.968], [3.526, 9.334, 24.583], [5.697, 9.972, 21.051], [10.256, 5.863, 22.79], [7.552, 7.52, 23.408], [3.908, 0.275, 21.691], [9.357, 2.353, 20.747], [3.341, 3.241, 18.725], [6.598, 4.744, 25.598], [1.374, 0.695, 21.598], [0.318, 7.443, 23.878], [5.445, 9.785, 24.564], [0.994, 9.812, 18.203], [7.425, 7.286, 19.721], [7.359, 2.609, 23.665], [6.143, 5.977, 22.793], [4.242, 2.811, 21.3], [2.422, 9.462, 19.635], [1.937, 2.405, 23.499], [6.703, 10.034, 19.276], [2.69, 0.477, 23.327], [6.011, 7.813, 24.735], [0.058, 7.915, 18.248], [8.949, 4.412, 16.484], [1.628, 3.205, 21.034], [6.331, 0.198, 22.947], [4.571, 4.029, 23.601], [6.386, 8.298, 21.89], [3.459, 6.474, 25.126], [2.912, 4.126, 22.325], [3.508, 5.576, 20.685], [2.696, 1.518, 20.244], [8.494, 9.2, 24.026], [9.838, 0.734, 23.47], [6.518, 1.484, 20.976], [8.85, 2.329, 25.704], [1.784, 4.945, 17.168], [1.786, 5.568, 23.092], [4.406, 1.22, 24.151], [1.049, 6.727, 16.756], [9.304, 10.38, 18.236], [8.127, 0.858, 24.585], [4.684, 0.34, 15.367], [10.126, 9.235, 22.708], [8.252, 3.985, 24.799], [5.386, 5.702, 18.902], [2.561, 7.015, 18.46], [4.393, 0.785, 19.134], [2.409, 7.601, 23.882], [1.404, 9.532, 23.631], [3.481, 5.222, 18.393], [4.184, 9.424, 18.413], [0.708, 6.914, 13.05], [7.285, 6.924, 14.702], [1.188, 0.558, 14.301], [7.395, 9.464, 13.918], [0.632, 2.595, 12.149], [6.881, 4.839, 16.668], [10.083, 5.814, 15.73], [8.752, 5.728, 18.258], [6.739, 6.88, 17.646], [6.23, 0.663, 17.084], [3.759, 8.833, 15.279], [1.375, 2.808, 17.18], [10.231, 2.677, 15.466], [4.702, 8.241, 19.971], [3.055, 4.162, 12.324], [0.574, 8.454, 11.412], [4.347, 0.734, 11.736], [8.338, 0.842, 15.963], [6.96, 4.527, 20.508], [8.825, 9.874, 11.777], [2.399, 8.871, 10.179], [5.605, 2.95, 19.503], [2.64, 9.508, 17.068], [6.417, 2.99, 12.868]]}, "structure_after_r2SCAN": {"cell_angstrom": [10.5, 10.5, 31.0], "elements": "Si O O Si Si Si Si O O Si Si O Si O O O O O O Si O O Si O O O O Si O Si O Si O O O O O O Si O O O Si O Si O Si Si O Si O Si Si O O Si O O O O O O O Si O Si O O O O O O O O O O Hf O O O O O O Hf Hf O Hf Hf Hf Hf O Hf O O Hf Hf Hf O O O O O O Hf Hf O O O O O O O Hf O O Hf O O O O O Hf O Hf O O O O O O O Hf O Hf O Hf Hf O O O Hf O Hf Hf Y O Ag O Ag O O O Y Ag Y Y O O Ag O Y O O O Ag Y O Ag", "tags": "111001111100101010001101100110101000101010111000011100101001101101110101111211211211111112111211211121221121112122111221211122121221121121112211111111111111111111111111", "positions_angstrom": [[5.128, 4.298, 15.743], [2.57, 6.566, 12.239], [3.302, 9.189, 12.741], [3.596, 3.694, 6.636], [5.059, 10.08, 8.456], [8.526, 1.992, 14.747], [5.879, 6.211, 13.666], [1.575, 7.306, 14.955], [5.317, 4.787, 14.165], [8.742, 10.107, 16.47], [6.963, 6.134, 8.223], [6.933, 4.547, 8.514], [10.233, 9.902, 11.254], [4.485, 0.013, 5.245], [8.462, 1.21, 13.327], [4.47, 0.942, 7.759], [3.914, 5.116, 16.366], [0.477, 1.61, 7.903], [4.698, 9.013, 7.308], [1.615, 8.083, 7.094], [6.436, 5.999, 12.157], [10.338, 5.893, 9.339], [4.222, 6.594, 6.589], [0.662, 0.456, 12.074], [6.221, 3.04, 10.214], [10.227, 4.294, 7.245], [6.672, 10.283, 8.622], [3.704, 7.678, 12.343], [4.741, 5.142, 10.274], [5.058, 1.201, 6.242], [9.053, 3.812, 10.12], [3.952, 9.093, 5.844], [10.137, 10.471, 9.725], [4.401, 7.62, 5.308], [2.312, 8.982, 5.885], [0.42, 6.954, 7.022], [-0.201, 10.044, 16.066], [8.428, 6.353, 7.52], [4.655, 3.585, 9.722], [5.656, 6.439, 7.331], [3.81, 2.129, 13.356], [4.059, 3.789, 8.183], [3.762, 1.73, 14.937], [4.843, 2.702, 15.76], [7.62, 3.406, 9.428], [4.502, 2.638, 5.792], [7.608, 0.792, 7.723], [0.862, 3.185, 7.72], [8.03, 2.126, 8.595], [7.945, 8.184, 14.489], [4.644, 7.273, 13.678], [0.114, 4.481, 10.112], [9.959, 5.845, 7.761], [2.048, 3.235, 6.62], [2.271, 1.893, 15.505], [10.395, 0.1, 8.156], [6.782, 6.847, 9.666], [1.39, 3.783, 9.146], [3.802, 5.15, 5.987], [4.236, 9.914, 9.816], [6.237, 0.61, 12.017], [8.996, 0.065, 7.294], [7.604, 3.305, 14.732], [5.677, 6.37, 10.751], [0.916, 9.347, 7.895], [7.578, -0.007, 12.63], [3.757, 2.6, 10.593], [4.72, 7.616, 11.08], [6.688, 1.162, 6.407], [0.492, 4.715, 11.662], [2.917, 7.122, 7.503], [7.985, 8.696, 16.072], [2.991, 7.549, 22.105], [0.267, 7.508, 20.889], [9.313, 7.878, 13.791], [6.197, -0.052, 25.58], [8.272, 3.784, 19.458], [7.107, 2.248, 18.546], [8.127, 5.724, 23.94], [8.796, 9.682, 20.755], [0.908, 1.095, 18.549], [9.391, 3.684, 23.199], [9.393, 5.16, 20.543], [7.798, 0.565, 19.692], [9.004, 6.99, 19.733], [9.424, 3.331, 17.772], [2.169, 7.384, 20.343], [5.441, 6.282, 20.627], [-0.305, 2.043, 22.189], [4.725, 5.524, 24.45], [8.513, 7.206, 21.798], [5.033, 1.978, 22.66], [4.761, 8.272, 16.802], [3.038, 9.115, 24.408], [5.226, 9.777, 20.881], [9.762, 5.643, 22.63], [7.064, 7.302, 23.234], [3.445, 0.076, 21.531], [8.876, 2.173, 20.577], [2.925, 3.074, 18.55], [6.109, 4.525, 25.424], [0.903, 0.492, 21.434], [-0.171, 7.225, 23.704], [4.957, 9.566, 24.39], [0.545, 9.698, 18.047], [6.985, 7.128, 19.568], [6.871, 2.39, 23.49], [5.654, 5.759, 22.6], [3.754, 2.609, 21.125], [1.942, 9.317, 19.481], [1.449, 2.187, 23.325], [6.26, 9.828, 19.101], [2.201, 0.259, 23.153], [5.523, 7.594, 24.56], [-0.349, 7.778, 18.087], [8.571, 4.375, 16.323], [1.14, 2.994, 20.87], [5.843, -0.02, 22.773], [4.083, 3.811, 23.427], [5.912, 8.096, 21.719], [2.971, 6.255, 24.952], [2.408, 3.889, 22.184], [2.994, 5.398, 20.46], [2.233, 1.315, 20.089], [8.006, 8.981, 23.851], [9.35, 0.516, 23.295], [6.053, 1.285, 20.809], [8.362, 2.111, 25.53], [1.302, 4.847, 17.126], [1.298, 5.35, 22.918], [3.918, 1.001, 23.976], [0.704, 6.653, 16.627], [8.876, 10.293, 18.069], [7.639, 0.64, 24.411], [4.31, 0.224, 15.168], [9.641, 9.017, 22.55], [7.764, 3.767, 24.625], [4.944, 5.612, 18.701], [2.237, 6.951, 18.243], [3.944, 0.576, 18.976], [1.921, 7.383, 23.708], [0.916, 9.314, 23.456], [3.049, 5.068, 18.259], [3.706, 9.218, 18.253], [0.5, 6.842, 12.976], [6.987, 6.837, 14.668], [0.884, 0.469, 14.265], [7.117, 9.337, 13.699], [0.53, 2.569, 12.179], [6.485, 4.742, 16.523], [9.74, 5.751, 15.588], [8.341, 5.609, 18.089], [6.338, 6.788, 17.503], [5.812, 0.419, 16.964], [3.38, 8.733, 15.12], [0.971, 2.691, 17.046], [9.925, 2.596, 15.275], [4.232, 8.074, 19.828], [2.979, 4.149, 12.393], [0.426, 8.432, 11.362], [4.117, 0.665, 11.684], [7.942, 0.847, 15.802], [6.481, 4.344, 20.285], [8.65, 9.83, 11.634], [2.283, 8.804, 10.136], [5.139, 2.734, 19.325], [2.183, 9.371, 16.89], [6.206, 2.934, 12.762]]}, "run_times": ["melt and quench of 2 cells with the learned potential PET-MAD, 64 runs (168 atoms): 2,908 to 5,626 s each on 4 vCPUs (AMD EPYC, Intel Xeon).", "r²SCAN relaxation, 120 runs (168 atoms): 112 to 866 s each on 16 vCPUs (AMD EPYC, Intel Xeon).", "HSE06 single point, 4 runs (168 atoms): 666 to 1,757 s each on 16 vCPUs (AMD EPYC, Intel Xeon)."]}